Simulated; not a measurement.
{"formula": "K2Np2O7", "space_group": "Imma", "property": "band gap", "method": {"name": "HSE06, without phonons or spin–orbit coupling", "program": "dft", "known_error": "We have no test on such magnets, and in our tests on four magnetic dioxides of actinides HSE06 missed the measured gap by 0.3 eV on average."}, "notes": ["The least direct gap is taken within one spin.", "Spin–orbit coupling, which is left out, splits a partly filled f shell, and may change this gap markedly.", "Coordinates of k are in the reciprocal axes of the conventional cell.", "The remaining notes are on the crystal's structure and ground state.", "A partly filled 5f shell has several states in r²SCAN, and a calculation can end in one that is up to 0.1 eV per atom above the lowest, with another gap and another ranking of the magnetic orders.", "The ground state's moments on neptunium are the spins alone, without the orbital moments that spin–orbit coupling brings. The real moments on neptunium, and their order, may be quite different, or they may vanish.", "r²SCAN puts the filled 5f levels of neptunium too high and the empty ones too low, so the real gap may be much wider than r²SCAN's, as it was by 1.5 to 2 eV in our tests of three dioxides.", "r²SCAN can choose the wrong magnetic order, or give one to a crystal that really has none."], "values": {"band_gap_eV": 3.48, "gap_type": "between opposite spins", "valence_top_at": "Γ", "conduction_bottom_at": "zone-boundary point k = (0, 0.5, 0.5)", "least_direct_gap_eV": 3.5, "least_direct_gap_at": "Γ", "band_gap_with_spin_orbit_eV": null}, "structure": {"cell": {"a": 8.057, "b": 11.074, "c": 8.157}, "sites": [["K", "4a", 0, 0, 0], ["K", "4c", 0.25, 0.25, 0.25], ["Np", "4b", 0, 0, 0.5], ["Np", "4d", 0.25, 0.25, 0.75], ["O", "4e", 0, 0.25, 0.8305], ["O", "8h", 0, 0.0806, 0.3026], ["O", "16j", 0.2013, 0.1215, 0.5786]], "relaxed_in": "r²SCAN", "starting_structure": "a calculated one from the Alexandria database"}, "ground_state": {"method": "r²SCAN", "program": "dft", "energy_above_hull_meV_per_atom": 0, "band_gap_eV": 1.48, "band_gap_with_spin_orbit_eV": 1.14, "magnetic_order": "ferrimagnetic"}, "notes_on_the_results": {"notes": ["The valence top is in the spin of the positive moments, and the conduction bottom in the other.", "HSE06 with spin–orbit coupling isn't set up here for magnets. The change that the coupling makes in r²SCAN would leave a gap of 3.14 eV, but what it does to this partly filled shell there needn't hold in HSE06."]}, "run_times": {"this_property": ["HSE06 single point with band energies, 2 runs (22 atoms, 3×3×3 k-mesh, bands at 5 k-points, spin-polarised): 3.7 to 5.0 min each on 16 vCPUs.", "PBEsol+U single point, 2 runs (22 atoms, 2×2×2 k-mesh, spin-polarised): 30 to 33 s each on 4 vCPUs (Intel Xeon).", "PBEsol+U search for the lowest filling of the orbitals (22 atoms, 2×2×2 k-mesh, spin-polarised, light settings): 28 s on 4 vCPUs (Intel Xeon).", "Together these used 2.4 vCPU-hours."]}}